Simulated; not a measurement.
{"formula": "PbSnAt4", "space_group": "P2/m", "property": "refractive index and optical absorption", "method": {"name": "r²SCAN with spin–orbit coupling, by independent particles, with the shift that would give HSE06's gap without the coupling, and without excitons, local fields or phonons", "program": "dft", "known_error": "In our tests it missed 15 measured gaps of compounds of Tl, Pb or Bi by 0.4 eV on average, mostly too low, and eight refractive indices were 4% too high."}, "notes": ["Each transition is smeared by 0.1 eV, which limits how well an onset is placed.", "Local fields would lower the index and the absorption most for light polarised perpendicular to its layers. In our tests on four layered semiconductors, that index less the one within the layers was 0.2 to 0.6 too high, so a large birefringence may be half the real one, and a small one many times too small or of the wrong sign.", "In our tests on five halides of Tl or Pb, HSE06's gap with the coupling was 0.4 to 1.0 eV narrower than the measured one.", "The remaining notes are on the crystal's structure and ground state.", "Nearly all the compounds of At from which the hull is built are copies of like elements' compounds, so a missing competing phase is likelier than usual.", "Spin–orbit coupling, left out unless a result names it, is strong in At. In our r²SCAN tests it raised four astatides' formation energies by 0.2 eV per At atom, lowered KAtF₄'s by as much, and narrowed the astatides' gaps by up to 0.9 eV.", "The ground state's two gaps alone don't show whether spin–orbit coupling has inverted the bands.", "Without spin–orbit coupling, the gap in r²SCAN+rVV10 of a compound of Pb, Bi or Po can be far wider than the real one, as it is in PbTe and Bi₂Te₃.", "With spin–orbit coupling a gap in r²SCAN+rVV10 is usually too narrow, unless the bands are inverted, so it needn't be nearer the real one than the gap without."], "structure": {"cell": {"a": 7.224, "b": 4.573, "c": 7.925, "beta": 90.04}, "sites": [["Pb", "1a", 0, 0, 0], ["Sn", "1f", 0, 0.5, 0.5], ["At", "2m", 0.2693, 0, 0.3375], ["At", "2n", 0.2729, 0.5, 0.8293]], "relaxed_in": "r²SCAN+rVV10", "starting_structure": "a guess, made by putting other elements into another crystal's structure, with its cell estimated from like compounds, by learned potentials and a fit to DFT's volumes"}, "values": {"refractive_index_at_long_wavelengths": 3.23, "electronic_permittivity": 10.4, "refractive_index_at_589_nm": 3.82, "refractive_index_at_589_nm_by_polarisation": {"at 14° from c": 3.81, "along b": 3.95, "at 14° from a": 3.74}, "birefringence_at_long_wavelengths": 0.296, "birefringence_at_589_nm": 0.206, "abbe_number": null, "onset_of_direct_absorption_at_1_per_μm_eV": 0.97, "onset_above_band_gap_eV": 0.1, "onset_of_direct_absorption_at_10_per_μm_eV": 1.67, "direct_absorption_at_589_nm_per_μm": 22, "efficiency_of_an_ideal_solar_cell_0.5_μm_thick_by_direct_absorption_percent": 25.1}, "ground_state": {"method": "r²SCAN+rVV10", "program": "dft", "energy_above_hull_meV_per_atom": 0, "magnetic_order": "none"}, "notes_on_the_results": {"notes": ["Every transition is moved up by 0.22 eV, which without the coupling would make the least direct gap 1.77 eV, as in HSE06. The coupling narrows r²SCAN's least direct gap by 0.89 eV, to 0.66 eV, which the shift makes 0.88 eV. It narrows r²SCAN's band gap by 0.89 eV, and the same change turns the 1.77 eV in HSE06 into 0.88 eV.", "Some polarisation reaches 1 per μm at 0.88 eV, and at 1.26 eV all of them do, a spread of 0.38 eV. The first polarisation lies along c and the last along a, 89° apart. In between, the strongest absorption falls back to 0.65 per μm, at 1.12 eV.", "Up to 8 eV, the mean ε₂, smoothed by 0.1 eV, has peaks of 14 at 2.9 eV and 5.7 at 7.3 eV.", "Light of 589 nm lies above the direct gap, so the index there is the real part of a complex one, which we haven't tested and which can change fast with the wavelength. The mean index doesn't rise from 656 nm to 486, where it is 3.80 and 3.74, so it has no Abbe number.", "Sunlight (AM1.5G) offers 52.1 mA/cm² above the band gap of 0.88 eV, of which a film 500 nm thick on a mirror, with no reflection at its front, absorbs 46.3. With only the radiative loss of a perfect absorber with that gap, a film's efficiency would be 25.1%.", "Without the coupling, by the same functional and shift, absorption would reach 1 per μm at 2.01 eV, which is 0.24 eV above its band gap of 1.77 eV; the spread between polarisations would be 0.36 eV; at 589 nm the absorption would be 0.93 per μm and the index 3.33; a film's efficiency would be 19.1%."]}, "run_times": {"this_property": ["r²SCAN single point, 2 runs (6 atoms): 8 s (48 k-points) and 26 s (144 k-points) on 4 vCPUs.", "r²SCAN single point with band energies, 2 runs (6 atoms, 48 k-points): 15 s (bands at 15 k-points) and 20 s (bands at 94 k-points) on 4 vCPUs (AMD EPYC).", "HSE06 single point with band energies (6 atoms, 48 k-points, bands at 3 k-points): 29 s on 16 vCPUs (Intel Xeon).", "r²SCAN+SOC single point with band energies (6 atoms, 48 k-points, with a search for the band edges over many further k-points): 2.6 min on 16 vCPUs (Intel Xeon).", "r²SCAN+SOC single point with independent-particle optics (6 atoms, 160 k-points, 1,280-point k-mesh for the optics, 88 empty bands): 52 min on 16 vCPUs (AMD EPYC).", "r²SCAN single point with independent-particle optics (6 atoms, 160 k-points, 1,280-point k-mesh for the optics, 44 empty bands): 2.0 min on 16 vCPUs (AMD EPYC).", "r²SCAN single point with independent-particle optics (6 atoms, 60 k-points, 44 empty bands, k·p interpolation between the k-points): 3.2 min on 4 vCPUs (AMD EPYC).", "Together these used 15 vCPU-hours."]}}